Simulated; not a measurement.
{"formula": "Ge4SeS3", "space_group": "P-1", "property": "a dopant's or impurity's charge states, levels and formation energy", "of": {"defect": "Zr on Ge's site", "site": ["Ge", "2i", 0.1141, 0.2519, 0.1172]}, "series": ["Guests on Ge's site in Ge4SeS3 (P-1)", "Zr on Ge's site in different crystals"], "results": {"r²SCAN+rVV10": {"method": {"name": "r²SCAN+rVV10 supercell at one k-point, searched from several starting structures in PBEsol, corrected for its size, and set against HSE06's band edges, with the energies of the states that are stable or nearly so from a larger supercell of 144 atoms at four k-points", "program": "VASP 6.6.1 for the supercells and the alignment of the band edges, and our DFT code for the host's permittivities, gap in HSE06 and competing phases, with our own scripts for the search, the relaxations and the size correction", "known_error": "As it's run here, against 33 measured levels of 4d and 5d metals on a site (21 in Si or Ge), this method was 0.18 eV off on average, or 14% of the gap (35% at worst), and mostly too high, where guessing mid-gap is 26% off. Any that it didn't find in the gap (5) count as at its edge. That passed our mark. The tests of the method as it's run here weren't blind: the calculation, and our rules for which values count, were refined after results on those cases had been seen, though nothing was fitted to them. Formation energies were checked only for 8 interstitial 3d metals in Si, and were 0.43 eV (16%) from measured ones on average, and mostly too low.", "formation_energies": "They are VASP's, all shifted by under 0.01 eV, which is our DFT code's difference from it on single points at a charge of +1, each with its own elements. That is because VASP's PAW files here are lighter."}, "values": {"host_band_gap_in_HSE06_eV": 1.62, "stable_charges": [2, 1, 0], "further_charges_may_be_stable": true, "transition_levels": [{"charges": "+2/+1", "above_valence_band_eV": 0.64, "below_conduction_band_eV": 0.98}, {"charges": "+1/0", "above_valence_band_eV": 1.24, "below_conduction_band_eV": 0.38}], "formation_energy_with_fermi_level_at_valence_band_top_eV": {"+2": 0.91, "+1": 1.54, "0": 2.79}, "formation_energy_with_fermi_level_in_mid_gap_eV": 2.35, "growth_for_these_energies": {"favours_the_defect": "most", "chemical_potentials_from_elements_at_0_K_eV": {"Zr": -4.2, "Ge": 0.0}, "in_equilibrium_with": ["the phases into which the crystal would decompose, in its place", "solid GeS₂ from the Materials Project", "solid ZrS₂ from the Materials Project"]}, "unpaired_electrons": {"+2": 0, "+1": 1, "0": null}}, "bader_charges": {"method": "Bader's partition of r²SCAN+rVV10's density in our DFT code, on VASP's structures and spins, in units of e. They are usually much smaller than formal charges.", "by_the_cell's_charge": {"+2": {"guest": 2.06, "atom_that_it_replaces": 0.81, "nearest_neighbours": [{"element": "Ge", "count": 2, "mean_charge": 0.75, "in_the_perfect_crystal": 0.83}, {"element": "Se", "count": 1, "mean_charge": -0.74, "in_the_perfect_crystal": -0.68}, {"element": "S", "count": 5, "mean_charge": -0.92, "in_the_perfect_crystal": -0.86}]}, "+1": {"guest": 1.83, "atom_that_it_replaces": 0.81, "nearest_neighbours": [{"element": "Ge", "count": 2, "mean_charge": 0.73, "in_the_perfect_crystal": 0.83}, {"element": "Se", "count": 1, "mean_charge": -0.78, "in_the_perfect_crystal": -0.68}, {"element": "S", "count": 5, "mean_charge": -0.93, "in_the_perfect_crystal": -0.86}]}, "0": {"guest": 1.69, "atom_that_it_replaces": 0.81, "nearest_neighbours": [{"element": "Ge", "count": 2, "mean_charge": 0.69, "in_the_perfect_crystal": 0.83}, {"element": "Se", "count": 1, "mean_charge": -0.8, "in_the_perfect_crystal": -0.68}, {"element": "S", "count": 4, "mean_charge": -0.95, "in_the_perfect_crystal": -0.86}]}}}, "second_code": {"method": "Our DFT code repeated the stable states in r²SCAN+rVV10 as single points on VASP's structures and spins, with its own PAW files and its own energies of the elements. It then searched each for a lower electronic state, with the spin free and the atoms held. The structures, the band edges, any change in a larger supercell and any hydrogen-like estimate are taken from the first calculation, so those aren't checked.", "levels_above_valence_band": {"(+2/+1)": {"VASP_eV": 0.64, "dft_eV": 0.62, "difference_as_percent_of_the_gap": -0.9}, "(+1/0)": {"VASP_eV": 1.24, "dft_eV": 1.25, "difference_as_percent_of_the_gap": 0.3}}, "formation_energy_from_the_elements_in_mid_gap": {"VASP_eV": -1.85, "dft_eV": -1.85, "difference_as_percent": 0.1}, "search_by_charge": {"+2": "It found no state more than 0.05 eV lower.", "+1": "It found no state more than 0.05 eV lower.", "0": "It found no state more than 0.05 eV lower."}}, "g0w0": {"method": "Our DFT code ran G₀W₀ from r²SCAN, without spin–orbit coupling, on the host's own cell, with a k-mesh of 3×3×2, and on the defect's closed shells, with the supercell's 64 sites and one k-point. A closed shell's quasiparticle gives the level with the atoms held, and our own code corrects that for the cell's size, taking its charge as a point. VASP's energy of the relaxation that follows is added where an electron leaves, and subtracted where one arrives. A level that takes several electrons at once is the mean of its steps. These levels weren't converged in the cell's size or checked against measurements, and a d or f level can depend strongly on the functional from which G₀W₀ starts.", "host's_gap_eV": 1.77, "levels": {"(+2/+1)": {"r²SCAN+rVV10's_level_as_percent_of_HSE06's_gap": 39, "G₀W₀'s_level_above_its_valence_band_eV": 0.76, "as_percent_of_its_gap": 43, "steps": [{"from_charge": 2, "to_charge": 1, "G₀W₀'s_level_with_the_atoms_held_eV": 0.96, "r²SCAN+rVV10's_relaxation_energy_eV": 0.22, "change_in_a_larger_supercell_eV": 0.02}]}}}}, "HSE06": {"method": {"name": "HSE06 supercell at one k-point, with the atoms relaxed from where r²SCAN+rVV10 left them after a search in PBEsol, and corrected for its size, with r²SCAN+rVV10's changes of energy in a larger supercell of 144 atoms at four k-points", "program": "Our DFT code, after the semilocal runs in VASP 6.6.1, with our own scripts for the search, the relaxations and the size correction", "known_error": "As it's run here, against 33 measured levels of 4d and 5d metals on a site (21 in Si or Ge), this method was 0.12 eV off on average, or 10% of the gap (32% at worst), and mostly too high, where guessing mid-gap is 26% off. Any that it didn't find in the gap (6) count as at its edge. That passed our mark. The tests of the method as it's run here weren't blind: the calculation, and our rules for which values count, were refined after results on those cases had been seen, though nothing was fitted to them."}, "values": {"host_band_gap_eV": 1.64, "stable_charges": [2, 1, 0], "further_charges_may_be_stable": true, "transition_levels": [{"charges": "+2/+1", "above_valence_band_eV": 0.62, "below_conduction_band_eV": 1.01}, {"charges": "+1/0", "above_valence_band_eV": 1.34, "below_conduction_band_eV": 0.29}], "capture_of_a_carrier": {"check_of_the_relaxation_energy": {"method": "r²SCAN+rVV10 in VASP, on its own structures, corrected for each cell's size", "in_the_first_supercell_at_one_k_point_eV": 0.22, "in_144_atoms_with_four_k_points_eV": 0.21}, "charge_before": 2, "captures": "electron", "zero_phonon_line_eV": 1.01, "relaxation_energy_eV": 0.23, "mean_phonon_energy_meV": 25, "huang_rhys_factor": 9.0, "classical_barrier_to_nonradiative_capture_eV": 0.68, "emission_peak_if_radiative_eV": 0.79, "emission_width_at_300_K_eV": 0.27}}}, "DD-RSH-CAM": {"method": {"name": "DD-RSH-CAM supercell at one k-point, with the atoms relaxed from where r²SCAN+rVV10 left them after a search in PBEsol, and corrected for its size, with r²SCAN+rVV10's changes of energy in a larger supercell of 144 atoms at four k-points", "program": "Our DFT code, after the semilocal runs in VASP 6.6.1, with our own scripts for the search, the relaxations and the size correction", "known_error": "As it's run here, against 31 measured levels of 4d and 5d metals on a site (21 in Si or Ge), this method was 0.17 eV off on average, or 13% of the gap (32% at worst), and mostly too high, where guessing mid-gap is 25% off. Any that it didn't find in the gap (6) count as at its edge. That passed our mark. It gave no value for 2 more. The tests of the method as it's run here weren't blind: the calculation, and our rules for which values count, were refined after results on those cases had been seen, though nothing was fitted to them."}, "values": {"host_band_gap_eV": 1.57, "stable_charges": [2, 1, 0], "further_charges_may_be_stable": true, "transition_levels": [{"charges": "+2/+1", "above_valence_band_eV": 0.63, "below_conduction_band_eV": 0.94}, {"charges": "+1/0", "above_valence_band_eV": 1.3, "below_conduction_band_eV": 0.27}], "capture_of_a_carrier": {"check_of_the_relaxation_energy": {"method": "r²SCAN+rVV10 in VASP, on its own structures, corrected for each cell's size", "in_the_first_supercell_at_one_k_point_eV": 0.22, "in_144_atoms_with_four_k_points_eV": 0.21}, "charge_before": 2, "captures": "electron", "zero_phonon_line_eV": 0.94, "relaxation_energy_eV": 0.22, "mean_phonon_energy_meV": 24, "huang_rhys_factor": 9.0, "classical_barrier_to_nonradiative_capture_eV": 0.6, "emission_peak_if_radiative_eV": 0.72, "emission_width_at_300_K_eV": 0.26}}}}, "formation_energy_from_the_elements_in_mid_gap": {"about": "The guest comes from its element at 0 K, and any atom that it replaces returns to its own, so no compound limits their chemical potentials. The Fermi level is in the middle of HSE06's gap, and each method has its own lowest charge there. The elements have r²SCAN's structures and magnetic orders in each method, but for weak moments and moves worth under 0.05 eV, and any change that r²SCAN found in a larger supercell is added in each. Unless it's noted otherwise, the r²SCAN and rev-vdW-DF2 values are VASP's, shifted by our DFT code's difference from it on single points in r²SCAN. The HSE06 value comes from the same code and supercells as its levels, with no dispersion forces. The rev-vdW-DF2 value comes from single points in VASP on r²SCAN's structures and spins, at each charge within 0.5 eV of the lowest in r²SCAN. HSE06's and rev-vdW-DF2's formation energies haven't been checked against measurements. HSE06's value rests on elemental Zr, and a hybrid is poorly suited to a metal with partly filled d bands.", "r²SCAN+rVV10": {"program": "VASP, shifted towards our DFT code", "charge": 1, "energy_eV": -1.85}, "HSE06": {"program": "our DFT code", "charge": 1, "energy_eV": -1.86, "by_charge_with_fermi_level_at_valence_band_top_eV": {"+2": -3.3, "+1": -2.68, "0": -1.33}}, "rev-vdW-DF2": {"program": "VASP, shifted towards our DFT code", "charge": 1, "energy_eV": -1.31}, "agreement": {"on_the_sign": "they agree", "spread_eV": 0.55, "spread_as_percent_of_the_mean_size": 33}}, "explaining_quantities": {"about": "These are for the first supercell, and the charges that came out stable, except those whose energy is only an estimate. Each functional relaxes from the last one's structure, and stops once it's predicted to gain under 8 meV more (16 in r²SCAN, after its first step), so distances may be a few hundredths of an Å off its own minimum, or still the last one's. One k-point can split bonds that should be equal, by as much as 6% for a soft centre in a narrow gap, and so a splitting of that size doesn't show a real distortion. A guest's move off its site may be false too. Orbitals are Kohn–Sham ones at the supercell's one k-point, which misses the band edges, and count from that functional's own valence-band top with no correction for the cell's charge, so they aren't transition levels. The nearest atoms needn't all be bonded.", "host_band_edges_on_r²SCAN+rVV10's_structure_with_the_mean_potentials_aligned": {"r²SCAN+rVV10": {"valence_band_top_eV": 0.0, "conduction_band_bottom_eV": 1.24}, "HSE06": {"valence_band_top_eV": -0.19, "conduction_band_bottom_eV": 1.43}}, "host_static_permittivity_in_r²SCAN_principal_values": [16.8, 17.2, 20.9], "r²SCAN+rVV10": {"moments_and_shares": "within VASP's atomic spheres", "nearest_atoms_of_the_replaced_atom_Å": {"S": [2.44, 2.44], "Se": [2.57]}, "by_charge": {"+2": {"nearest_atoms_Å": {"S": [2.59, 2.61, 2.87, 2.91, 2.99], "Se": [2.75], "Ge": [3.02, 3.06]}, "guest_off_its_site_Å": 0.46, "largest_move_of_a_host_atom_Å": 0.31, "the_cell's_moment_μB": 0, "highest_filled_orbital": {"eV": -0.29, "percent_on_the_guest": 1}, "lowest_empty_orbital": {"eV": 0.88, "percent_on_the_guest": 63}}, "+1": {"nearest_atoms_Å": {"S": [2.61, 2.62, 2.88, 3.04, 3.05], "Se": [2.79], "Ge": [2.98, 3.01]}, "guest_off_its_site_Å": 0.42, "largest_move_of_a_host_atom_Å": 0.28, "the_cell's_moment_μB": 1, "moment_on_the_guest_μB": 0.54, "highest_filled_orbital": {"eV": 0.53, "percent_on_the_guest": 68}, "lowest_empty_orbital": {"eV": 1.21, "percent_on_the_guest": 13}}, "0": {"is_settled": false, "nearest_atoms_Å": {"S": [2.58, 2.63, 2.75, 3.12], "Se": [2.79], "Ge": [2.93, 3.0]}, "guest_off_its_site_Å": 0.45, "largest_move_of_a_host_atom_Å": 0.26, "the_cell's_moment_μB": 2, "moment_on_the_guest_μB": 0.79, "highest_filled_orbital": {"eV": 0.97, "percent_on_the_guest": 50}, "lowest_empty_orbital": {"eV": 1.23, "percent_on_the_guest": 10}}}}, "HSE06": {"moments_and_shares": "Hirshfeld's and Voronoi's, in our DFT code", "nearest_atoms_of_the_replaced_atom_Å": {"S": [2.43, 2.44], "Se": [2.56]}, "by_charge": {"+2": {"nearest_atoms_Å": {"S": [2.56, 2.58, 2.86, 2.9, 2.97], "Se": [2.71], "Ge": [3.03, 3.05]}, "guest_off_its_site_Å": 0.46, "largest_move_of_a_host_atom_Å": 0.33, "the_cell's_moment_μB": 0, "highest_filled_orbital": {"eV": -0.3, "percent_on_the_guest": 1}, "lowest_empty_orbital": {"eV": 1.31, "percent_on_the_guest": 40}}, "+1": {"nearest_atoms_Å": {"S": [2.6, 2.61, 2.87, 3.04, 3.06], "Se": [2.75], "Ge": [2.99, 3.03]}, "guest_off_its_site_Å": 0.41, "largest_move_of_a_host_atom_Å": 0.28, "the_cell's_moment_μB": 1, "moment_on_the_guest_μB": 0.68, "highest_filled_orbital": {"eV": 0.44, "percent_on_the_guest": 54}, "lowest_empty_orbital": {"eV": 1.62, "percent_on_the_guest": 7}}, "0": {"nearest_atoms_Å": {"S": [2.58, 2.63, 2.75, 3.18], "Se": [2.8], "Ge": [2.94, 2.98]}, "guest_off_its_site_Å": 0.48, "largest_move_of_a_host_atom_Å": 0.24, "the_cell's_moment_μB": 2, "moment_on_the_guest_μB": 1.03, "highest_filled_orbital": {"eV": 1.06, "percent_on_the_guest": 36}, "lowest_empty_orbital": {"eV": 1.64, "percent_on_the_guest": 5}}}}, "DD-RSH-CAM": {"moments_and_shares": "Hirshfeld's and Voronoi's, in our DFT code", "nearest_atoms_of_the_replaced_atom_Å": {"S": [2.44, 2.44], "Se": [2.57]}, "by_charge": {"+2": {"nearest_atoms_Å": {"S": [2.56, 2.58, 2.85, 2.9, 2.97], "Se": [2.71], "Ge": [3.03, 3.06]}, "guest_off_its_site_Å": 0.45, "largest_move_of_a_host_atom_Å": 0.33, "the_cell's_moment_μB": 0, "highest_filled_orbital": {"eV": -0.29, "percent_on_the_guest": 1}, "lowest_empty_orbital": {"eV": 1.3, "percent_on_the_guest": 37}}, "+1": {"nearest_atoms_Å": {"S": [2.59, 2.6, 2.86, 3.04, 3.06], "Se": [2.74], "Ge": [3.0, 3.04]}, "guest_off_its_site_Å": 0.39, "largest_move_of_a_host_atom_Å": 0.29, "the_cell's_moment_μB": 1, "moment_on_the_guest_μB": 0.66, "highest_filled_orbital": {"eV": 0.44, "percent_on_the_guest": 52}, "lowest_empty_orbital": {"eV": 1.57, "percent_on_the_guest": 7}}, "0": {"nearest_atoms_Å": {"S": [2.57, 2.61, 2.75, 3.17], "Se": [2.79], "Ge": [2.95, 2.98]}, "guest_off_its_site_Å": 0.45, "largest_move_of_a_host_atom_Å": 0.24, "the_cell's_moment_μB": 2, "moment_on_the_guest_μB": 0.96, "highest_filled_orbital": {"eV": 1.01, "percent_on_the_guest": 32}, "lowest_empty_orbital": {"eV": 1.58, "percent_on_the_guest": 6}}}}}, "structure": {"host": {"relaxed_in": "r²SCAN+rVV10", "relaxed_by": "our DFT code", "cell": {"a": 5.773, "b": 5.773, "c": 11.269, "alpha": 101.96, "beta": 101.63, "gamma": 101.46}, "sites": [["Ge", "2i", 0.1141, 0.2519, 0.1172], ["Ge", "2i", 0.2436, 0.6238, 0.6297], ["Ge", "2i", 0.2426, 0.8629, 0.371], ["Ge", "2i", 0.3783, 0.2491, 0.8775], ["Se", "2i", 0.299, 0.2985, 0.3499], ["S", "2i", 0.1939, 0.2135, 0.657], ["S", "2i", 0.2077, 0.6946, 0.1495], ["S", "2i", 0.2966, 0.8087, 0.8512]], "starting_structure": "an ordered model of a disordered alloy, made by putting other elements into a structure from the Materials Project or the Crystallography Open Database and relaxing it with the learned potential PET-OMat"}, "defect_in_r²SCAN+rVV10": {"supercell_vectors_Å": [[2.353, -11.303, 0.0], [-11.546, -0.059, -0.001], [-3.515, 2.827, -10.665]], "the_16_nearest_atoms_from_the_guest_by_charge_Å": {"+2": [["S", -0.2, 2.53, 0.52], ["S", -2.53, -0.38, 0.52], ["Se", 0.08, -0.07, 2.75], ["S", 2.8, -0.13, 0.62], ["S", 0.65, -2.77, 0.64], ["S", -1.47, 1.2, -2.32], ["Ge", -0.39, -1.94, -2.29], ["Ge", 1.81, 0.82, -2.33], ["S", 1.96, -1.56, -2.63], ["Ge", 2.18, 3.08, 0.38], ["Ge", -2.58, -2.81, 0.38], ["Ge", 3.08, -2.55, 0.38], ["Ge", 2.6, 0.28, 3.06], ["Ge", 0.23, -2.6, 3.07], ["Ge", -3.05, 0.16, 2.88], ["Ge", -0.81, 2.99, 2.89]], "+1": [["S", -2.5, -0.41, 0.61], ["S", -0.15, 2.55, 0.59], ["Se", 0.19, -0.14, 2.78], ["S", -1.39, 1.14, -2.25], ["Ge", -0.19, -2.0, -2.2], ["Ge", 1.92, 0.66, -2.23], ["S", 0.79, -2.85, 0.69], ["S", 2.96, -0.23, 0.7], ["Ge", 2.19, 3.01, 0.42], ["Ge", -2.5, -2.79, 0.42], ["S", 2.14, -1.69, -2.63], ["Ge", 0.36, -2.66, 3.12], ["Ge", 2.7, 0.2, 3.12], ["Ge", 3.21, -2.63, 0.43], ["Ge", -2.97, 0.1, 2.95], ["Ge", -0.72, 2.93, 2.95]], "0, not settled": [["S", -0.15, 2.47, 0.7], ["S", -2.49, -0.56, 0.66], ["S", -1.35, 1.01, -2.17], ["Se", 0.25, -0.38, 2.76], ["Ge", 1.94, 0.46, -2.15], ["Ge", -0.16, -2.19, -2.05], ["S", 3.0, -0.45, 0.73], ["S", 0.92, -3.21, 0.75], ["Ge", 2.18, 2.83, 0.48], ["Ge", -2.43, -2.95, 0.46], ["S", 2.2, -1.89, -2.53], ["Ge", -0.64, 2.72, 3.08], ["Ge", 2.73, -0.01, 3.15], ["Ge", -2.91, -0.11, 3.01], ["Ge", 0.45, -2.88, 3.15], ["Ge", -3.8, 0.54, -1.96]]}}}, "notes": {"on all the methods": ["Charges from +2 to 0 were calculated, in a supercell of 64 atoms whose images lie 11.5 Å apart. There, at one mean-value k-point, away from Γ, VASP relaxed 60 defect structures with PBEsol, and then, with r²SCAN+rVV10, the best at each charge that the defect held. A relaxation stops, often at its first step in the second functional, once it is predicted to gain under 4 meV more in the first or 8 meV in the second (16 after its first step), and that gain is counted. One that runs out of steps may have up to 50 meV left. The size correction (after Kumagai and Oba) uses a static permittivity of 17 to 21 by axis. Of the structures in PBEsol, 12 began from random distortions on the reported site, at charges of +2, +1 and 0. Where PBEsol left other forms near the best there, the lowest few were relaxed in r²SCAN+rVV10 too. That stage found no clearly lower state that is counted. Since the first supercell's size can decide between close structures, one more of them, at a charge of 0, was relaxed in r²SCAN+rVV10 in a larger one too. No clearly lower state came of that. Each of three sites of Ge had its own search through the charges. The numbers here are for the site Ge1, on which the defect costs least in r²SCAN+rVV10, to within 0.05 eV, at a charge of 0. Of the four sites that Ge has, only three were calculated.", "The levels on the other sites are only for information, and are from r²SCAN+rVV10's energies in the first supercell, counted from HSE06's valence-band top. On Ge4 it costs 0.01 eV less in mid-gap, and has (+2/+1) at 0.59 eV; (+1/0) at 1.20 eV. On Ge3 it costs 0.31 eV more in mid-gap, and has (+2/+1) at 0.66 eV; (+1/0) at 1.13 eV.", "Only the nearest neighbours are listed, so longer bonds may be left out.", "An element's sites are numbered in the order in which the structure lists them.", "Every value leaves out spin–orbit coupling, which in r²SCAN+rVV10 hardly changes the host's gap.", "The host was relaxed with its symmetry kept. On a coarser k-mesh that both codes took, VASP's gap with the supercell's PAW files differs from our DFT code's in HSE06 by +0.005 eV (+0.3%), and in DD-RSH-CAM by +0.045 eV (+2.9%). The conduction-band bottom is set by our DFT code's gap, so depths below it from VASP's cells would change by as much against VASP's own.", "DD-RSH-CAM's share of exact exchange comes from the electronic permittivity in r²SCAN, and wasn't made self-consistent. Fitted to the screening in the random-phase approximation on r²SCAN's bands, its inverse range is 1.26 Å⁻¹.", "The search can still miss a lower structure. In 91 settled defects of a random sample, twelve further random starting structures at each charge that they held lowered the least energy at some Fermi level by over 0.1 eV in 11, in r²SCAN's first supercell. The median of those falls was 0.4 eV (17% of the gap), and the largest 1.9 eV. Counting unstable charges too, 27 of 424 states fell by over 0.1 eV. This record's values include no such further random structures.", "To scale any error here, 0.1 eV is 6.2% of this crystal's gap in HSE06. The tests and other runs of ours that the methods' notes cite mostly used earlier builds of the programs."], "on r²SCAN+rVV10": ["Aligned by the mean electrostatic potential, HSE06's valence-band top lies 0.19 eV below r²SCAN+rVV10's, and its conduction-band bottom 0.19 eV above r²SCAN+rVV10's, whose gap is 1.24 eV with the supercell's settings. Unless it is said below, a deep level stays put while those edges move, so its depth changes by that edge's shift.", "With r²SCAN+rVV10, VASP also relaxed the states that are stable or nearly so in a larger supercell, of 144 atoms whose images lie 15.3 Å apart, and corrected them likewise. That changed their energies by −0.03 eV at +2, −0.01 eV at +1 and +0.01 eV at 0. In that cell they and the perfect crystal were last relaxed with four k-points in place of one, which by itself changed their energies by up to 0.03 eV. The results include those changes, while the structures and the relaxation that follows a capture are the first cell's. Any other charge takes the change of the nearest one that was repeated. Counting from the valence-band top, the first cell alone gave (+2/+1) at 0.62 eV; (+1/0) at 1.22 eV.", "At a charge of +2, it has 5 S at 2.59 to 2.99 Å, 1 Se at 2.75 Å and 2 Ge at 3.02 to 3.06 Å, where Ge had 2 S at 2.44 Å and 1 Se at 2.56 Å, and lies 0.5 Å off the site. At a charge of +1, with one unpaired electron and 76% of the atoms' spin on one Zr, it has 5 S at 2.61 to 3.05 Å, 1 Se at 2.79 Å and 2 Ge at 2.98 to 3.01 Å, where Ge had 2 S at 2.44 Å and 1 Se at 2.56 Å, and lies 0.4 Å off the site. At a charge of 0, with two unpaired electrons and 61% of the atoms' spin on one Zr, it has 4 S at 2.58 to 3.12 Å, 1 Se at 2.79 Å and 2 Ge at 2.93 to 3.00 Å, where Ge had 2 S at 2.44 Å and 1 Se at 2.56 Å, and lies 0.4 Å off the site.", "These energies put the crystal 27 meV per atom above its competing phases of other formulas, which is within the functional's error, so it is taken as level with them, which narrows the chemical potentials' range or fixes them.", "At a charge of +2 the defect can capture an electron from the conduction-band bottom, which frees 0.98 eV. The atoms then move, by 3.0 amu^½ Å in mass-weighted distance, and give 0.22 eV to phonons, so the emission peaks at 0.76 eV. Of that relaxation, 0.05 eV is the correction for the cell's size, mostly for the ions' polarisation beyond it. The motion and its forces are only those within the cell. By the forces that set off that motion, the phonons' mean energy is 20 meV, and so the Huang–Rhys factor is 11. That makes the band 0.16 eV wide at half its height in the cold, and 0.26 eV at 300 K. The two states' parabolas cross 0.67 eV up, which is the classical barrier to capture without light. Any error in HSE06's gap passes into these energies. Stiff modes rule the phonons' mean energy, so the Huang–Rhys factor is a lower bound. This isn't the light of a transition within Zr's own d or f shells, which wasn't calculated. In our tests of an earlier version of this method in GaN, emission peaks were 0.15 to 0.9 eV too low, or 4 to 26% of its gap.", "Where Zr has a partly filled d or f shell, its levels are less sure, since r²SCAN misplaces such a shell. The spin isn't settled, since in the first supercell, with no unpaired electrons the charge of 0 lies only about 0.04 eV higher than with two. No run was made at a negative charge, since the search stops where PBEsol shows no level of the defect's own for more electrons, so such a state isn't ruled out.", "The chemical potentials rest on energies at 0 K in r²SCAN+rVV10, by our DFT code, of the elements, the host and any competing phases, each relaxed within its symmetry and searched for lower magnetic states in small cells. Those phases were picked from lists of known and predicted crystals by earlier calculations and learned potentials' estimates, so one may have been missed. Unmeasured cells that seem to be only the host with a little of the guest weren't counted.", "The formation energy depends only on the difference between the two chemical potentials, and other pairs may give the same."], "on HSE06": ["Our DFT code then relaxed the perfect cell and four of the defect's structures in HSE06, on the same lattice but without dispersion forces. The perfect cell's atoms moved by up to 0.02 Å, which gained 0.02 eV, and the defect's structures were given the same moves beforehand. The valence-band top and the gap of 1.64 eV are HSE06's by our DFT code for the crystal's own cell, whose atoms were relaxed likewise, but on a k-mesh and with its symmetry kept. That widened the gap by 0.02 eV.", "At each structure's end our DFT code searched for a lower electronic state, with the net spin free. The atoms were held in that search, so it can miss a state that is lower only once they have moved. For the states that count it found none more than 0.03 eV lower.", "With r²SCAN+rVV10, VASP also relaxed the states that are stable or nearly so in a larger supercell, of 144 atoms whose images lie 15.3 Å apart, and corrected them likewise. That changed their energies by −0.03 eV at +2, −0.01 eV at +1 and +0.01 eV at 0. In that cell they and the perfect crystal were last relaxed with four k-points in place of one, which by itself changed their energies by up to 0.03 eV. HSE06 wasn't run in that cell, and its energies at those charges are given the same changes. Any other charge takes the change of the nearest one that was repeated.", "As the Fermi level rises through the gap, the defect's charge goes from +2 to +1, then 0. (+2/+1) lies 0.62 eV above the valence-band top and 1.01 eV below the conduction-band bottom. (+1/0) lies 1.34 eV above the valence-band top and 0.29 eV below the conduction-band bottom. No negative state was found to be stable in the gap.", "Counting from the valence-band top, the study from r²SCAN+rVV10's energies, in HSE06's gap of 1.62 eV on r²SCAN's structure, has (+2/+1) at 0.63 eV; (+1/0) at 1.24 eV.", "At a charge of +2, it has 5 S at 2.56 to 2.97 Å, 1 Se at 2.71 Å and 2 Ge at 3.03 to 3.05 Å, where Ge had 2 S at 2.43 Å and 1 Se at 2.55 Å, and lies 0.5 Å off the site. At a charge of +1, with one unpaired electron and 67% of the atoms' spin on one Zr, it has 5 S at 2.60 to 3.06 Å, 1 Se at 2.75 Å and 2 Ge at 2.99 to 3.03 Å, where Ge had 2 S at 2.43 Å and 1 Se at 2.55 Å, and lies 0.4 Å off the site. At a charge of 0, with two unpaired electrons and 51% of the atoms' spin on one Zr, it has 3 S at 2.58 to 2.75 Å, 1 Se at 2.80 Å and 2 Ge at 2.94 to 2.98 Å, where Ge had 2 S at 2.43 Å and 1 Se at 2.55 Å, and lies 0.5 Å off the site.", "The defect's own relaxation in HSE06 gained 0.04 eV at +2, 0.01 eV at +1 and 0.03 eV at 0.", "At a charge of +2 the defect can capture an electron from the conduction-band bottom, which frees 1.01 eV. The atoms then move, by 2.9 amu^½ Å in mass-weighted distance, and give 0.23 eV to phonons, so the emission peaks at 0.79 eV. Of that relaxation, 0.06 eV is the correction for the cell's size, mostly for the ions' polarisation beyond it. The motion and its forces are only those within the cell. By the forces that set off that motion, the phonons' mean energy is 25 meV, and so the Huang–Rhys factor is 9.0. That makes the band 0.18 eV wide at half its height in the cold, and 0.27 eV at 300 K. The two states' parabolas cross 0.68 eV up, which is the classical barrier to capture without light. Any error in HSE06's gap passes into these energies. Stiff modes rule the phonons' mean energy, so the Huang–Rhys factor is a lower bound. This isn't the light of a transition within Zr's own d or f shells, which wasn't calculated. This hybrid's light, as it's calculated here, wasn't checked against measurement.", "Where Zr has a partly filled d or f shell, its levels are less sure, since its starting structures and spins come from semilocal functionals, and a hybrid too can misplace such a shell. No run was made at a negative charge, since the search stops where PBEsol shows no level of the defect's own for more electrons, so such a state isn't ruled out."], "on DD-RSH-CAM": ["Our DFT code then relaxed the perfect cell and four of the defect's structures in DD-RSH-CAM, on the same lattice but without dispersion forces. The perfect cell's atoms moved by up to 0.01 Å, which gained 0.01 eV, and the defect's structures were given the same moves beforehand. The valence-band top and the gap of 1.57 eV are DD-RSH-CAM's by our DFT code for the crystal's own cell, whose atoms were relaxed likewise, but on a k-mesh and with its symmetry kept. That widened the gap by 0.01 eV. DD-RSH-CAM's share of exact exchange falls from 100% at short range to 9% at long range, which is the inverse of the crystal's electronic permittivity, and is half way between at 0.4 Å.", "At each structure's end our DFT code searched for a lower electronic state, with the net spin free. The atoms were held in that search, so it can miss a state that is lower only once they have moved. For the states that count it found none more than 0.03 eV lower.", "With r²SCAN+rVV10, VASP also relaxed the states that are stable or nearly so in a larger supercell, of 144 atoms whose images lie 15.3 Å apart, and corrected them likewise. That changed their energies by −0.03 eV at +2, −0.01 eV at +1 and +0.01 eV at 0. In that cell they and the perfect crystal were last relaxed with four k-points in place of one, which by itself changed their energies by up to 0.03 eV. DD-RSH-CAM wasn't run in that cell, and its energies at those charges are given the same changes. Any other charge takes the change of the nearest one that was repeated.", "As the Fermi level rises through the gap, the defect's charge goes from +2 to +1, then 0. (+2/+1) lies 0.63 eV above the valence-band top and 0.94 eV below the conduction-band bottom. (+1/0) lies 1.30 eV above the valence-band top and 0.27 eV below the conduction-band bottom. No negative state was found to be stable in the gap.", "Counting from the valence-band top, the study from r²SCAN+rVV10's energies, in HSE06's gap of 1.6 eV, has (+2/+1) at 0.63 eV; (+1/0) at 1.24 eV. That puts (+2/+1) 0.98 eV and (+1/0) 0.38 eV below HSE06's conduction-band bottom.", "At a charge of +2, it has 5 S at 2.56 to 2.97 Å, 1 Se at 2.71 Å and 2 Ge at 3.03 to 3.06 Å, where Ge had 2 S at 2.43 Å and 1 Se at 2.56 Å, and lies 0.5 Å off the site. At a charge of +1, with one unpaired electron and 65% of the atoms' spin on one Zr, it has 5 S at 2.59 to 3.06 Å, 1 Se at 2.74 Å and 2 Ge at 3.00 to 3.04 Å, where Ge had 2 S at 2.43 Å and 1 Se at 2.56 Å, and lies 0.4 Å off the site. At a charge of 0, with two unpaired electrons and 48% of the atoms' spin on one Zr, it has 3 S at 2.57 to 2.75 Å, 1 Se at 2.79 Å and 2 Ge at 2.95 to 2.98 Å, where Ge had 2 S at 2.43 Å and 1 Se at 2.56 Å, and lies 0.5 Å off the site.", "The defect's own relaxation in DD-RSH-CAM gained 0.04 eV at +2, 0.01 eV at +1 and 0.03 eV at 0.", "At a charge of +2 the defect can capture an electron from the conduction-band bottom, which frees 0.94 eV. The atoms then move, by 3.0 amu^½ Å in mass-weighted distance, and give 0.22 eV to phonons, so the emission peaks at 0.72 eV. Of that relaxation, 0.06 eV is the correction for the cell's size, mostly for the ions' polarisation beyond it. The motion and its forces are only those within the cell. By the forces that set off that motion, the phonons' mean energy is 24 meV, and so the Huang–Rhys factor is 9.0. That makes the band 0.17 eV wide at half its height in the cold, and 0.26 eV at 300 K. The two states' parabolas cross 0.60 eV up, which is the classical barrier to capture without light. Any error in DD-RSH-CAM's gap passes into these energies. Stiff modes rule the phonons' mean energy, so the Huang–Rhys factor is a lower bound. This isn't the light of a transition within Zr's own d or f shells, which wasn't calculated. This hybrid's light, as it's calculated here, wasn't checked against measurement.", "Where Zr has a partly filled d or f shell, its levels are less sure, since its starting structures and spins come from semilocal functionals, and a hybrid too can misplace such a shell. No run was made at a negative charge, since the search stops where PBEsol shows no level of the defect's own for more electrons, so such a state isn't ruled out."]}, "run_times": ["HSE06 single point, with a search for lower states, in our DFT code, 2 runs (64 atoms): 176 to 255 s each on 8 vCPUs (AMD EPYC).", "HSE06 relaxation, with a search for lower states, in our DFT code, 5 runs (64 atoms): 109 to 630 s each on 8 vCPUs (AMD EPYC, Intel Xeon).", "HSE06 band edges of the host in our DFT code, 2 runs (16 atoms): 18 to 26 s each on 16 vCPUs (AMD EPYC).", "HSE06 relaxation of the host's own cell in our DFT code (16 atoms): 64 s on 8 vCPUs (Intel Xeon).", "DD-RSH-CAM single point, with a search for lower states, in our DFT code, 2 runs (64 atoms): 337 to 355 s each on 8 vCPUs (AMD EPYC).", "DD-RSH-CAM relaxation, with a search for lower states, in our DFT code, 5 runs (64 atoms): 144 to 2,298 s each on 8 vCPUs (AMD EPYC, Intel Xeon).", "DD-RSH-CAM band edges of the host in our DFT code, 2 runs (16 atoms): 22 to 32 s each on 16 vCPUs (AMD EPYC).", "DD-RSH-CAM relaxation of the host's own cell in our DFT code (16 atoms): 215 s on 8 vCPUs (Intel Xeon).", "HSE06 single point of a reference in our DFT code, 2 runs (2 atoms): 16 to 18 s each on 8 vCPUs (AMD EPYC).", "r²SCAN+rVV10 single point, with a search for lower states, in our DFT code, 4 runs (64 atoms): 70 to 120 s each on 8 vCPUs (AMD EPYC, Intel Xeon).", "r²SCAN+rVV10 single point of a reference in our DFT code, 2 runs (2 atoms): 3 to 15 s each on 8 vCPUs (AMD EPYC, Intel Xeon).", "G₀W₀ of the host in our DFT code (16 atoms): 107 s on 16 vCPUs (Intel Xeon).", "G₀W₀ of a doped supercell in our DFT code (64 atoms): 72 s on 16 vCPUs (AMD EPYC)."]}